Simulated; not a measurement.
{"series": "Monolayers with Ta on the site of an anion", "what_changes": "the host", "about": "These values are gathered from the members' own records, and the series may have further members that aren't given here. A pair of members is compared in the methods that have both. The methods disagree on it if two put it in opposite orders, each by more than any stated margin, and it's otherwise too close to tell if one is within that margin. Signs are counted likewise. A percentage is null where the mean size is within the margin. Agreement between methods doesn't show that they're right.", "quantities": [{"quantity": "the neutral defect's formation energy, with every element from its own phase, in eV", "methods_and_checks": ["Plane-wave DFT, of single defects or pairs in free-standing monolayers, in cells of 72 to 252 sites at Γ, with no spin–orbit coupling. Each charge's lowest shape and spin was searched for, and charged cells are corrected to a lone defect. HSE06, r²SCAN+rVV10 and rev-vdW-DF2 are relaxed on their own lattices. The screened hybrid, whose exact exchange follows the sheet's screening, is a single point on HSE06's structure. X_Y is X on a site of Y, v a vacancy, ad an adatom and i an interstitial. The levels missed their lab check, by about 15% of the gap against 12 that were measured on substrates, and ordered those no better than chance. HSE06's type of doping was right in 24 of 26 cases. No formation energy was checked against a measurement."], "members": [{"member": "Ta_S in MoS₂", "HSE06": 4.77, "r²SCAN+rVV10": 4.97, "rev-vdW-DF2": 4.87}, {"member": "Ta_S in WS₂", "HSE06": 5.32, "r²SCAN+rVV10": 5.44, "rev-vdW-DF2": 5.33}, {"member": "Ta_Se in WSe₂", "HSE06": 5.02, "r²SCAN+rVV10": 5.06, "rev-vdW-DF2": 4.83}, {"member": "Ta_Se in MoSe₂", "HSE06": 4.63, "r²SCAN+rVV10": 4.74, "rev-vdW-DF2": 4.5}, {"member": "Ta_Te in MoTe₂", "HSE06": 3.5, "r²SCAN+rVV10": 3.67, "rev-vdW-DF2": 3.57}, {"member": "Ta_N in h-BN", "note": "The defect bends or strains the whole cell, so its energies depend on the cell's size, and a substrate would change them.", "HSE06": 11.03, "r²SCAN+rVV10": 11.38, "rev-vdW-DF2": 10.77}, {"member": "Ta_Se in InSe", "note": "At the charge 0 the same atoms were 1.9 eV lower as another defect, in HSE06, which isn't counted.", "HSE06": 6.28, "r²SCAN+rVV10": 6.34, "rev-vdW-DF2": 5.84}, {"member": "Ta_S in HfS₂", "note": "The defect overlaps its images, so this value depends on the cell's size. In r²SCAN+rVV10 it moves by +0.15 eV from Γ to the zone's boundary.", "HSE06": 6.73, "r²SCAN+rVV10": 6.86, "rev-vdW-DF2": 6.22}, {"member": "Ta_Se in PtSe₂", "note": "The defect overlaps its images, so this value depends on the cell's size. In r²SCAN+rVV10 it moves by +0.19 eV from Γ to the zone's boundary. At the charge 0 the same atoms were 1.3 eV lower as another defect, in HSE06, which isn't counted.", "HSE06": 2.42, "r²SCAN+rVV10": 2.5, "rev-vdW-DF2": 2.38}, {"member": "Ta_S in SnS₂", "note": "At the charge 0 the same atoms were 3.1 eV lower as another defect, in HSE06, which isn't counted.", "HSE06": 3.56, "r²SCAN+rVV10": 3.83, "rev-vdW-DF2": 3.1}], "agreement": {"margin": 0.1, "all methods": {"on_each_member's_sign": {"agree": 10, "disagree": 0}, "on_each_pair's_order": {"agree": 43, "disagree": 1, "too_close_to_tell": 1}}, "r²SCAN+rVV10 against HSE06": {"on_each_member's_sign": {"agree": 10, "disagree": 0}, "on_each_pair's_order": {"agree": 43, "disagree": 0, "too_close_to_tell": 2}, "mean_difference": 0.153, "mean_absolute_difference_as_percent_of_the_mean_size": 2.9, "mean_absolute_difference_in_changes_between_members_as_percent_of_their_mean_size": 4.4}, "rev-vdW-DF2 against HSE06": {"on_each_member's_sign": {"agree": 10, "disagree": 0}, "on_each_pair's_order": {"agree": 43, "disagree": 0, "too_close_to_tell": 2}, "mean_difference": -0.185, "mean_absolute_difference_as_percent_of_the_mean_size": 4.1, "mean_absolute_difference_in_changes_between_members_as_percent_of_their_mean_size": 10.5}}}, {"quantity": "the (+1/0) level, in eV above the middle of each method's own gap", "methods_and_checks": ["Plane-wave DFT, of single defects or pairs in free-standing monolayers, in cells of 72 to 252 sites at Γ, with no spin–orbit coupling. Each charge's lowest shape and spin was searched for, and charged cells are corrected to a lone defect. HSE06, r²SCAN+rVV10 and rev-vdW-DF2 are relaxed on their own lattices. The screened hybrid, whose exact exchange follows the sheet's screening, is a single point on HSE06's structure. X_Y is X on a site of Y, v a vacancy, ad an adatom and i an interstitial. The levels missed their lab check, by about 15% of the gap against 12 that were measured on substrates, and ordered those no better than chance. HSE06's type of doping was right in 24 of 26 cases. No formation energy was checked against a measurement."], "members": [{"member": "Ta_S in MoS₂", "note": "HSE06's gap is 2.22 eV.", "HSE06": 0.16, "screened hybrid": 0.16, "r²SCAN+rVV10": 0.13, "rev-vdW-DF2": 0.14}, {"member": "Ta_S in WS₂", "note": "HSE06's gap is 2.36 eV.", "HSE06": -0.02, "screened hybrid": -0.04, "r²SCAN+rVV10": -0.03, "rev-vdW-DF2": -0.01}, {"member": "Ta_Se in WSe₂", "note": "HSE06's gap is 2.08 eV.", "HSE06": 0.08, "screened hybrid": 0.07, "r²SCAN+rVV10": 0.07, "rev-vdW-DF2": 0.07}, {"member": "Ta_Se in MoSe₂", "note": "HSE06's gap is 1.98 eV.", "HSE06": 0.17, "screened hybrid": 0.19, "r²SCAN+rVV10": 0.13, "rev-vdW-DF2": 0.11}, {"member": "Ta_Te in MoTe₂", "note": "HSE06's gap is 1.57 eV.", "HSE06": -0.14, "screened hybrid": -0.02, "r²SCAN+rVV10": -0.08, "rev-vdW-DF2": 0.07}, {"member": "Ta_N in h-BN", "note": "HSE06's gap is 5.67 eV.", "HSE06": -1.76, "screened hybrid": -1.42, "r²SCAN+rVV10": -1.97, "rev-vdW-DF2": -1.93}, {"member": "Ta_Se in InSe", "note": "HSE06's gap is 2.27 eV. At the charge 0 the same atoms were 1.9 eV lower as another defect, in HSE06, which isn't counted.", "HSE06": -0.2, "screened hybrid": -0.19, "r²SCAN+rVV10": -0.31}, {"member": "Ta_S in HfS₂", "note": "HSE06's gap is 2.18 eV.", "HSE06": 0.61, "screened hybrid": 0.51, "r²SCAN+rVV10": 0.35, "rev-vdW-DF2": 0.23}, {"member": "Ta_Se in PtSe₂", "note": "HSE06's gap is 1.98 eV. At the charge +1 the same atoms were 0.9 eV lower as another defect, in r²SCAN+rVV10's rough search, which isn't counted. At the charge 0 the same atoms were 1.3 eV lower as another defect, in HSE06, which isn't counted.", "HSE06": -0.77, "screened hybrid": -0.68, "r²SCAN+rVV10": -0.64, "rev-vdW-DF2": -0.56}, {"member": "Ta_S in SnS₂", "note": "HSE06's gap is 2.52 eV. At the charge 0 the same atoms were 3.1 eV lower as another defect, in HSE06, which isn't counted.", "HSE06": 0.31, "screened hybrid": 0.25, "r²SCAN+rVV10": 0.17, "rev-vdW-DF2": 0.18}], "agreement": {"margin": 0.1, "all methods": {"on_each_member's_sign": {"agree": 7, "disagree": 0, "too_close_to_tell": 3}, "on_each_pair's_order": {"agree": 31, "disagree": 0, "too_close_to_tell": 14}}, "screened hybrid against HSE06": {"on_each_member's_sign": {"agree": 7, "disagree": 0, "too_close_to_tell": 3}, "on_each_pair's_order": {"agree": 36, "disagree": 0, "too_close_to_tell": 9}, "mean_difference": 0.039, "mean_absolute_difference_as_percent_of_the_mean_size": 18.2, "mean_absolute_difference_in_changes_between_members_as_percent_of_their_mean_size": 18.5}, "r²SCAN+rVV10 against HSE06": {"on_each_member's_sign": {"agree": 7, "disagree": 0, "too_close_to_tell": 3}, "on_each_pair's_order": {"agree": 36, "disagree": 0, "too_close_to_tell": 9}, "mean_difference": -0.062, "mean_absolute_difference_as_percent_of_the_mean_size": 23.7, "mean_absolute_difference_in_changes_between_members_as_percent_of_their_mean_size": 20.0}, "rev-vdW-DF2 against HSE06": {"on_each_member's_sign": {"agree": 6, "disagree": 0, "too_close_to_tell": 3}, "on_each_pair's_order": {"agree": 24, "disagree": 0, "too_close_to_tell": 12}, "mean_difference": -0.0378, "mean_absolute_difference_as_percent_of_the_mean_size": 29.9, "mean_absolute_difference_in_changes_between_members_as_percent_of_their_mean_size": 28.3}}}, {"quantity": "the (0/-1) level, in eV above the middle of each method's own gap", "methods_and_checks": ["Plane-wave DFT, of single defects or pairs in free-standing monolayers, in cells of 72 to 252 sites at Γ, with no spin–orbit coupling. Each charge's lowest shape and spin was searched for, and charged cells are corrected to a lone defect. HSE06, r²SCAN+rVV10 and rev-vdW-DF2 are relaxed on their own lattices. The screened hybrid, whose exact exchange follows the sheet's screening, is a single point on HSE06's structure. X_Y is X on a site of Y, v a vacancy, ad an adatom and i an interstitial. The levels missed their lab check, by about 15% of the gap against 12 that were measured on substrates, and ordered those no better than chance. HSE06's type of doping was right in 24 of 26 cases. No formation energy was checked against a measurement."], "members": [{"member": "Ta_S in MoS₂", "note": "HSE06's gap is 2.22 eV. At the charge -1, r²SCAN+rVV10 has another shape or spin than HSE06, and rev-vdW-DF2 starts from that.", "HSE06": 1.2, "screened hybrid": 1.2, "r²SCAN+rVV10": 1.06, "rev-vdW-DF2": 0.92}, {"member": "Ta_S in WS₂", "note": "HSE06's gap is 2.36 eV.", "HSE06": 1.39, "screened hybrid": 1.37, "r²SCAN+rVV10": 1.27, "rev-vdW-DF2": 1.11}, {"member": "Ta_Se in WSe₂", "note": "HSE06's gap is 2.08 eV.", "HSE06": 0.88, "screened hybrid": 0.94, "r²SCAN+rVV10": 0.85, "rev-vdW-DF2": 0.76}, {"member": "Ta_Se in MoSe₂", "note": "HSE06's gap is 1.98 eV.", "HSE06": 0.69, "screened hybrid": 0.81, "r²SCAN+rVV10": 0.72, "rev-vdW-DF2": 0.7}, {"member": "Ta_Te in MoTe₂", "note": "HSE06's gap is 1.57 eV.", "HSE06": 0.37, "screened hybrid": 0.42, "r²SCAN+rVV10": 0.38, "rev-vdW-DF2": 0.33}, {"member": "Ta_N in h-BN", "note": "HSE06's gap is 5.67 eV.", "HSE06": 1.53, "screened hybrid": 1.64, "r²SCAN+rVV10": 1.14, "rev-vdW-DF2": 1.38}, {"member": "Ta_Se in InSe", "note": "HSE06's gap is 2.27 eV. At the charge 0 the same atoms were 1.9 eV lower as another defect, in HSE06, which isn't counted. At the charge -1 the same atoms were 0.7 eV lower as another defect, in r²SCAN+rVV10's rough search, which isn't counted.", "HSE06": 1.1, "screened hybrid": 1.1, "r²SCAN+rVV10": 1.03}, {"member": "Ta_S in HfS₂", "note": "HSE06's gap is 2.18 eV.", "HSE06": 0.87, "screened hybrid": 0.86, "r²SCAN+rVV10": 0.78, "rev-vdW-DF2": 0.6}, {"member": "Ta_Se in PtSe₂", "note": "HSE06's gap is 1.98 eV. At the charge 0 the same atoms were 1.3 eV lower as another defect, in HSE06, which isn't counted.", "HSE06": 0.35, "screened hybrid": 0.4, "r²SCAN+rVV10": 0.37, "rev-vdW-DF2": 0.34}, {"member": "Ta_S in SnS₂", "note": "HSE06's gap is 2.52 eV. At the charge -1, r²SCAN+rVV10 has another shape or spin than HSE06, and rev-vdW-DF2 starts from that. At the charge 0 the same atoms were 3.1 eV lower as another defect, in HSE06, which isn't counted. At the charge -1 the same atoms were 2.0 eV lower as another defect, in r²SCAN+rVV10's rough search, which isn't counted.", "HSE06": 1.13, "screened hybrid": 1.1, "r²SCAN+rVV10": 1.02, "rev-vdW-DF2": 0.82}], "agreement": {"margin": 0.1, "all methods": {"on_each_member's_sign": {"agree": 10, "disagree": 0}, "on_each_pair's_order": {"agree": 35, "disagree": 1, "too_close_to_tell": 9}}, "screened hybrid against HSE06": {"on_each_member's_sign": {"agree": 10, "disagree": 0}, "on_each_pair's_order": {"agree": 39, "disagree": 0, "too_close_to_tell": 6}, "mean_difference": 0.033, "mean_absolute_difference_as_percent_of_the_mean_size": 4.7, "mean_absolute_difference_in_changes_between_members_as_percent_of_their_mean_size": 13.2}, "r²SCAN+rVV10 against HSE06": {"on_each_member's_sign": {"agree": 10, "disagree": 0}, "on_each_pair's_order": {"agree": 37, "disagree": 1, "too_close_to_tell": 7}, "mean_difference": -0.089, "mean_absolute_difference_as_percent_of_the_mean_size": 10.6, "mean_absolute_difference_in_changes_between_members_as_percent_of_their_mean_size": 27.3}, "rev-vdW-DF2 against HSE06": {"on_each_member's_sign": {"agree": 9, "disagree": 0}, "on_each_pair's_order": {"agree": 30, "disagree": 0, "too_close_to_tell": 6}, "mean_difference": -0.161, "mean_absolute_difference_as_percent_of_the_mean_size": 17.5, "mean_absolute_difference_in_changes_between_members_as_percent_of_their_mean_size": 30.0}}}]}